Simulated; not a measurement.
{"formula": "LaYPdAu", "space_group": "Amm2", "property": "plasma frequency and Fermi velocity", "method": {"name": "r²SCAN", "program": "The DFT code and BoltzTraP2 26.3.1", "known_error": "In our tests on 28 metals, its plasma frequencies missed the measured ones by 13% in the median and were mostly too high, most of all in the magnets Fe and FeSn, at 1.7 and 2.6 times the measured."}, "notes": ["BoltzTraP2 interpolated the bands from 352 irreducible k-points. The sums over the Fermi surface are at 300 K, without spin–orbit coupling. The plasma frequency is Drude's, unscreened. All electrons are taken to have one mean free path λ, which isn't calculated. Correlations that make electrons heavier are left out."], "structure": {"cell": {"a": 4.792, "b": 3.908, "c": 10.656}, "sites": [["La", "2a", 0, 0, 0], ["Y", "2b", 0.5, 0, 0.2748], ["Pd", "2a", 0, 0, 0.7267], ["Au", "2b", 0.5, 0, 0.5586]], "relaxed_in": "r²SCAN", "starting_structure": "a calculated one from the Alexandria database"}, "values": {"plasma_frequency_eV": 4.02, "rms_fermi_velocity_1e5_m_per_s": 4.95, "resistivity_times_mean_free_path_1e-16_ohm_m2": 15.8, "lowest_plasma_frequency_eV": 3.16, "highest_plasma_frequency_eV": 4.48, "resistivity_times_mean_free_path_along_best_axis_1e-16_ohm_m2": 13.6, "resistivity_times_mean_free_path_along_worst_axis_1e-16_ohm_m2": 23.3}, "ground_state": {"method": "r²SCAN", "program": "dft", "energy_above_hull_meV_per_atom": 23, "magnetic_order": "none"}, "notes_on_the_results": {"notes": ["The plasma frequency is 4.48 eV along b, 4.30 along a and 3.16 along c, with a root mean square of 4.02. On their own k-mesh, these sums have 0.63 states per eV and atom at the Fermi level.", "The resistivity times λ is 13.6 × 10⁻¹⁶ Ω m² along b, 13.7 along a and 23.3 along c, with a harmonic mean of 15.8."]}, "run_times": {"this_property": ["r²SCAN single point with band energies, 3 runs (4 atoms, 480 k-points): from 16 s (bands at 136 k-points) to 29 s (bands at 320 k-points) on 4 vCPUs (AMD EPYC), summing to 70 s.", "BoltzTraP2, band interpolation and Boltzmann transport, 2 runs (4 atoms, 3 bands): 4 s (136 irreducible k-points) and 4 s (352 irreducible k-points) on 4 vCPUs (AMD EPYC).", "Together these used 5.2 vCPU-minutes."]}}